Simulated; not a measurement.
{"formula": "Sr2CrVO6", "space_group": "Fm-3m", "property": "relaxed structure and formation energy", "method": {"name": "r²SCAN+U (U = 1 eV on Cr and 1 eV on V)", "program": "dft", "known_error": "On oxides and halides with a U in our tests, it missed measured formation enthalpies by 0.03 eV per atom and volumes by 1% on average. Its competing phases and elements may have used any of our builds. Put on one zero, their energies agreed within 0.13 meV per atom in nine of ten, but about one magnetic run in fifty ended in another state."}, "notes": ["A learned potential took the relaxation's first steps, and DFT finished it. No distortion of lower symmetry was looked for, except any that an order of spins or orbitals brings, so the crystal may be unstable against one.", "The hull is built from a list of measured and predicted phases of these elements, in the same method. Most of those were relaxed by a learned potential and then loosely by DFT, which in a few left the potential's cell as it was.", "The energies of the metals with a U, and of O₂, F₂ and Cl₂, each have a shift that is fitted to measured formation enthalpies.", "The formation energy is relative to fcc Sr (ferromagnetic in r²SCAN, unlike the real metal; the moments lower that metal by about 8 meV per Sr atom), Cr's fitted energy, V's fitted energy and O₂'s fitted energy.", "Our list of phases has no other structure of this formula, so none was compared.", "Its gap is called direct or indirect in the zone of the magnetic cell, which is twice as large as the crystal's primitive cell and folds its bands.", "In our tests on oxides, the gap in r²SCAN with a U missed measured ones by 0.5 eV on average, and was about as often too wide as too narrow.", "r²SCAN+U can choose the wrong magnetic order, or give one to a crystal that really has none."], "values": {"formation_energy_eV_per_atom": -2.868, "energy_above_hull_meV_per_atom": 50, "band_gap_eV": 0.83, "gap_is_direct": false, "least_direct_gap_eV": 1.16, "density_g_per_cm3": 5.49, "volume_Å3_per_atom": 11.32, "magnetic_order": "antiferromagnetic", "kind_of_order_is_decided_in_this_method": true, "net_moment_μB_per_formula_unit": 0.0, "dimensions_of_bonding": 3, "is_polar": false, "nearest_neighbours_Å": {"V–O": 1.88, "Cr–O": 1.96, "Sr–O": 2.72}, "neighbours": {"Sr": "12 O at 2.72 Å [SrO₁₂ cuboctahedron]", "Cr": "6 O at 1.96 Å [CrO₆ octahedron]", "V": "6 O at 1.88 Å [VO₆ octahedron]", "O": "1 V at 1.88 Å, 1 Cr at 1.96 Å (V–O–Cr 180°) and 4 Sr at 2.72 Å"}, "shortest_distances_of_other_pairs_Å": {"Sr–Cr": 3.32, "Sr–V": 3.32, "Sr–Sr": 3.84, "Cr–V": 3.84}, "lowest_mixture_of_other_formulas": [{"formula": "Sr3V2O8", "space_group": "R-3m", "share_of_atoms": 0.65, "formation_energy_eV_per_atom": -3.057, "structure_is_from": "the Materials Project"}, {"formula": "SrCr2O4", "space_group": "Pmmn", "share_of_atoms": 0.35, "formation_energy_eV_per_atom": -2.66, "structure_is_from": "the Materials Project"}], "energy_above_that_mixture_meV_per_atom": 50}, "structure": {"cell": {"a": 7.679}, "sites": [["Sr", "8c", 0.25, 0.25, 0.25], ["Cr", "4a", 0, 0, 0], ["V", "4b", 0.5, 0.5, 0.5], ["O", "24e", 0.2556, 0, 0]], "relaxed_in": "r²SCAN+U (U = 1 eV on Cr and 1 eV on V)", "before_relaxation": {"source": "a calculated one from the Alexandria database", "space_group": "Fm-3m", "cell": {"a": 7.805}, "sites": [["Sr", "8c", 0.25, 0.25, 0.25], ["Cr", "4a", 0, 0, 0], ["V", "4b", 0.5, 0.5, 0.5], ["O", "24e", 0.2564, 0, 0]]}}, "notes_on_the_results": {"notes": ["Through its 12 O, Sr shares faces with 6 Sr, 4 Cr and 4 V, and corners with 12 Sr. Through its 6 O, Cr shares faces with 8 Sr, and corners with 6 V. Through its 6 O, V shares faces with 8 Sr, and corners with 6 Cr.", "Occupations of the d shells' natural orbitals, out of 1 for each spin, with U = 1 eV on Cr and 1 eV on V: Cr, majority 0.96, 0.95 × 2, 0.31, 0.30 and minority 0.25 × 2, 0.13 × 2, 0.12; V, majority 0.36 × 2, 0.32, 0.30 × 2 and minority 0.36 × 2, 0.30 × 2, 0.26."]}, "run_times": {"relaxation_and_ground_state": ["The learned potential PET-OMat, first guess at the structure, which DFT may not use (10 atoms): 11 s on 4 vCPUs (AMD EPYC).", "r²SCAN+U single point, 9 runs: from 5 s (10 atoms, 5×5×5 k-mesh, light settings) to 14 s (20 atoms, 64 k-points, spin-polarised, light settings) on 4 vCPUs (AMD EPYC), summing to 88 s.", "r²SCAN+U single point (20 atoms, 245 k-points, spin-polarised): 9 s on 16 vCPUs (AMD EPYC).", "r²SCAN+U relaxation (10 atoms, 6×6×6 k-mesh, spin-polarised, 5 steps): 17 s on 4 vCPUs (AMD EPYC).", "r²SCAN+U relaxation (20 atoms, 96 k-points, spin-polarised, 5 steps): 14 s on 16 vCPUs (AMD EPYC).", "r²SCAN+U single point with band energies, 3 runs (20 atoms, 245 k-points, spin-polarised): from 13 s (bands at 6 k-points) to 16 s (bands at 79 k-points) on 16 vCPUs (AMD EPYC), summing to 43 s.", "Together these used 25 vCPU-minutes."]}}